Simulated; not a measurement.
{"formula": "Y2SbTe", "space_group": "R3m", "property": "Bader charges", "method": {"name": "r²SCAN+rVV10, with Bader's analysis of the density", "program": "our DFT code", "known_error": "In our tests on over 100 crystals, our DFT code's and VASP's mean charges of an element differed by 0.01 e in the median, and by about 0.3 e at most, in perchlorates, where our DFT code's match a calculation with all the electrons."}, "notes": ["Sites are numbered by element in the order of the structure's list, and are given only where an element's atoms differ by 0.05 e or more.", "A Bader charge is not an oxidation state: in a salt it's usually smaller, and in an alloy it also counts how the atoms share the space.", "Our own script averages the atoms' charges, and gives any maximum of the density on a bond between two like atoms of a non-metal or metalloid to those atoms.", "Electrons between the atoms, as in an electride, count as an atom's unless the density has a maximum there.", "The values leave out spin–orbit coupling."], "structure": {"cell": {"a": 4.271, "c": 22.541}, "sites": [["Y", "3a", 0, 0, 0], ["Y", "3a", 0, 0, 0.1787], ["Sb", "3a", 0, 0, 0.5877], ["Te", "3a", 0, 0, 0.7573]], "relaxed_in": "r²SCAN+rVV10", "starting_structure": "a calculated one from the Alexandria database"}, "values": {"mean_charges_e": {"Y": 1.67, "Sb": -1.9, "Te": -1.44}, "charges_of_unlike_sites_e": {"Y1": 1.64, "Y2": 1.7}, "mean_basin_volumes_Å3": {"Y": 17.6, "Sb": 41.3, "Te": 42.2}}, "ground_state": {"method": "r²SCAN+rVV10", "program": "our DFT code", "energy_above_hull_meV_per_atom": 64, "magnetic_order": "none"}, "notes_on_the_results": {"notes": ["The remaining notes are on the crystal's structure and ground state.", "The crystal lies 64 meV per atom above another structure of this formula, one built by analogy with a form of Tm₂SbTe, in space group R-3m."]}, "run_times": {"this_property": ["Our DFT code, r²SCAN+rVV10 single point with Bader charges (4 atoms, 2,048 k-points): 45 s on 4 vCPUs (Intel Xeon)."]}}